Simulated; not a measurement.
{"formula": "SrTaON2", "space_group": "C2/m", "property": "band gap under pressure", "method": {"name": "r²SCAN, from cells of slightly less and more volume with the shape and atoms relaxed, at 0 K", "program": "dft", "known_error": "In our tests of r²SCAN on nine mostly stiff crystals without moments, the gap's dE/d ln V was on average 1.0 eV from the measured one and its dE/dP 7 meV per GPa, though a soft crystal's error per GPa can be many times that."}, "notes": ["The slopes leave out spin–orbit coupling, which can change them.", "The remaining notes are on the crystal's structure and ground state.", "The gap in r²SCAN is typically 20 to 30% too narrow, by our tests."], "caution": "Some of these results are doubtful; see the notes after them.", "values": {"gap_slope_with_pressure_meV_per_GPa": 9.7, "gap_slope_with_log_volume_eV": -1.18, "least_direct_gap_slope_with_log_volume_eV": null, "hydrostatic_bulk_modulus_GPa": 122}, "structure": {"cell": {"a": 15.032, "b": 3.654, "c": 6.086, "beta": 107.85}, "sites": [["Sr", "4i", 0.0824, 0, 0.2944], ["Ta", "4i", 0.3416, 0, 0.1009], ["O", "4i", 0.3798, 0, 0.4242], ["N", "4i", 0.1947, 0, 0.0484], ["N", "4i", 0.463, 0, 0.0422]], "relaxed_in": "r²SCAN", "starting_structure": "a calculated one from the Open Quantum Materials Database"}, "ground_state": {"method": "r²SCAN", "program": "dft", "energy_above_hull_meV_per_atom": 95, "band_gap_eV": 2.32, "band_gap_with_spin_orbit_eV": 2.31, "magnetic_order": "none"}, "notes_on_the_results": {"notes": ["With 2% less and more volume (steps of 0.02 in ln V), and the shape and atoms relaxed, the pressure changes by +2.55 and −2.35 GPa, which is a bulk modulus of 122 GPa. Each 1% of volume changes a by 0.19%, b by 0.39% and c by 0.39%, and the angles too.", "The r²SCAN gap changes by +20 meV when squeezed and by −27 meV when stretched, so dE/d ln V is −1.18 eV and dE/dP is 9.7 meV per GPa.", "The least direct gap changes by −17 meV when squeezed and by −18 meV when stretched. Those make no single slope. The squeezed side alone gives a dE/d ln V of 0.87 eV and the stretched side −0.91, and neither counts as a result."]}, "run_times": {"this_property": ["r²SCAN relaxation in a fixed cell, 7 runs (10 atoms, 240 k-points): from 8 s (2 steps) to 15 s (6 steps) on 16 vCPUs (AMD EPYC), summing to 83 s.", "r²SCAN single point with band energies, 3 runs (10 atoms): from 13 s (60 k-points, bands at 76 k-points) to 17 s (64 k-points, bands at 75 k-points) on 4 vCPUs (AMD EPYC), summing to 44 s.", "Together these used 25 vCPU-minutes."]}}